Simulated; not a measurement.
{"formula": "EuGe", "space_group": "Cmcm", "property": "magnetic moments under pressure", "method": {"name": "r²SCAN, from cells of slightly less and more volume with the shape and atoms relaxed, at 0 K", "program": "dft", "known_error": "In our tests of r²SCAN on three strongly magnetic metals, the net moment's fall with pressure was within 12% of the measured one in two of them, but three times too small in YFe₂, and in 29 crystals whose d ln m/d ln V was 1 or more, another meta-GGA found no magnetic order in half, and typically differed by a factor of two in the rest."}, "notes": ["The remaining notes are on the crystal's structure and ground state.", "r²SCAN puts Eu's filled 4f levels too high, which narrows the gap of a compound of divalent Eu or closes it, and its volume can be 5% too small.", "r²SCAN can choose the wrong magnetic order in a metal."], "structure": {"cell": {"a": 4.619, "b": 11.157, "c": 4.059}, "sites": [["Eu", "4c", 0, 0.1396, 0.25], ["Ge", "4c", 0, 0.4275, 0.25]], "relaxed_in": "r²SCAN", "starting_structure": "a calculated one from the Materials Project"}, "values": {"log_moment_slope_with_log_volume": 0.0, "hydrostatic_bulk_modulus_GPa": 50.4}, "ground_state": {"method": "r²SCAN", "program": "dft", "energy_above_hull_meV_per_atom": 0, "magnetic_order": "ferromagnetic"}, "notes_on_the_results": {"notes": ["With 2% less and more volume (steps of 0.02 in ln V), and the shape and atoms relaxed, in the same magnetic order, the pressure changes by +1.06 and −0.96 GPa, which is a bulk modulus of 50.4 GPa. Each 1% of volume changes a by 0.34%, b by 0.34% and c by 0.32%.", "The integral of the spin density's size, which is 3.64 μB per atom, changes by −0.01% when squeezed and by 0.00% when stretched, so d ln m/d ln V is 0.00. The net moment changes by −0.001 and 0.000 μB per formula unit."]}, "run_times": {"this_property": ["r²SCAN relaxation in a fixed cell, 6 runs (4 atoms, 2,048 k-points, spin-polarised): from 22 s (1 step) to 62 s (4 steps) on 16 vCPUs (AMD EPYC), summing to 3.9 min."]}}